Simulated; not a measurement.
{"material": "amorphous SiO₂/largely crystalline HfO₂ with an oxide layer of 50% Nb and 50% W", "family": "dipole layers between amorphous silica and largely crystalline hafnia", "design": {"dopant": "W", "codopant": "Nb", "share": 50}, "added_cations_1e14_per_cm2": {"Nb": 3.63, "W": 3.63}, "method": "Learned potentials made this structure. NEP89 quenched the two films, and PET-MAD relaxed them, and then, with every mass set to 25 u, melted the middle of the stack at 5000 K, held it at 3200 K for 4.5 ps, cooled it to 1400 K in 9 ps and then to 100 K, and relaxed it. r²SCAN at 500 eV (PAW, Γ point, dipole correction) then relaxed it for up to 12 steps, towards 0.12 eV/Å. Atoms tagged 0 stayed where the potentials put them, and those tagged 2 moved as one body. The undoped stacks' and crystalline oxides' values were calculated beforehand in the DFT code, with the same PAW files. A threshold shift is the vacuum step of a blank, which is the same stack with a layer of HfO₂, less this stack's.", "check_against_measurements": "This method missed its check: for six elements, differences between mean shifts were 0.32 V off, where 0.25 was allowed and predicting no change gives 0.44. That supports a large change's direction, and not its size. The other quantities are unchecked. No measured shift was compared for Nb. No measured shift was compared for W.", "limits": "There is no silicon channel, gate metal or fixed charge, and the layer was put at the interface by hand. The potentials have no explicit long-range electrostatics. PET-MAD's energies favour large dipoles more than r²SCAN's do, so it probably exaggerates differences between layers. The slab's free faces can set its gap. The melt's height is fixed by an assumed volume for each oxide, which the added thickness mostly repeats.", "note": "This is one small glass. Its step scatters from glass to glass by 0.6 to 1.2 V, depending on the layer, so only the mean of many is a prediction. A state's shares are as the DFT code divides it among the atoms, and another division would give other shares.", "zero_of_the_shifts": "The blank only adds HfO₂ to HfO₂, which should shift nothing, yet its vacuum step lies 0.26 ± 0.05 V from that of the stack with no layer, for an unknown cause. So the zero of these shifts is unsure by about that much, and those from the blank were mostly more negative than the measured ones. This layer's mean shift is negative from the blank and positive from the stack with no layer, so the calculation doesn't show which way it moves a threshold.", "threshold_shift_of_all_cells_V": {"mean": -0.251, "standard_error": 0.067, "cells": 125, "mean_from_the_stack_with_no_layer": 0.015}, "r2SCAN": {"vacuum_step_hafnia_less_silica_eV": -0.586, "slab_gap_eV": 2.696, "highest_filled_state_shares": {"O": 0.95, "Si": 0.0, "Hf": 0.05, "Nb": 0.0, "W": 0.0}, "lowest_empty_state_shares": {"O": 0.39, "Si": 0.02, "Hf": 0.01, "Nb": 0.17, "W": 0.42}, "threshold_shift_V": -1.032, "largest_force_left_eV_per_angstrom": 0.108, "dopants": {"Nb": {"effective_coordination_number": 5.26, "oxygen_bond_angstrom": 1.962, "share_of_its_oxygens_on_Si": 0.28, "share_of_its_oxygens_on_Hf": 0.39}, "W": {"effective_coordination_number": 4.61, "oxygen_bond_angstrom": 1.84, "share_of_its_oxygens_on_Si": 0.29, "share_of_its_oxygens_on_Hf": 0.48}}, "Si_O_Si_bridges": 42, "oxygens_on_one_Si": 12, "O_O_bonds": 0}, "structure_from_the_learned_potentials": {"cell_angstrom": [10.5, 10.5, 31.0], "elements": "O O O O O O Si Si O Si Si O Si Si O O O Si O O O O O Si O Si O O O O O O Si O O Si Si Si O Si O O O O Si O O O Si O O Si Si Si O Si O O O Si O Si O O O Si O O O Si O O O Hf O Hf O O Hf O O O O O Hf Hf O O O O O O Hf O Hf O O O O Hf O O O O O O Hf Hf Hf Hf O O Hf O O O Hf Hf O O O Hf O O O Hf Hf Hf O Hf O O O Hf Hf O O Hf O O O O O Hf O Nb O O O O O O W O Nb W O O Nb O O O O O W O O O Nb W O O O O", "tags": "010010110101110000001111100001100101110110010101000011100010001111111111211221122212122212112112111122211112121122222122212122222121121112112111111111111111111111111111111111", "positions_angstrom": [[6.141, 8.973, 7.709], [10.236, 3.792, 12.18], [9.391, 1.949, 9.468], [10.166, 5.298, 6.662], [0.846, 7.7, 10.253], [6.963, 2.756, 8.821], [8.329, 3.194, 9.57], [3.62, 7.389, 14.924], [1.742, 6.793, 5.89], [4.244, 8.712, 10.882], [8.683, 5.002, 7.269], [9.155, 0.305, 11.557], [8.661, 3.702, 12.513], [9.467, 9.072, 17.108], [5.403, 3.307, 6.863], [3.148, 7.397, 8.067], [1.824, 9.548, 8.392], [3.17, 6.574, 6.663], [3.683, 3.306, 8.841], [4.172, 9.455, 9.458], [5.557, 8.962, 11.79], [8.508, 2.534, 13.616], [10.03, 0.281, 14.049], [3.366, 3.365, 10.429], [4.184, 7.091, 10.606], [0.199, 6.823, 6.413], [8.494, 9.266, 6.985], [4.538, 7.1, 5.934], [6.724, 8.22, 5.413], [3.359, 1.857, 11.064], [3.46, 0.927, 13.499], [7.877, 6.436, 7.047], [0.592, 8.653, 8.979], [2.08, 3.994, 13.257], [10.077, 9.801, 9.462], [9.046, 0.416, 9.935], [0.084, 7.408, 11.646], [5.661, 8.361, 13.304], [7.638, 0.006, 9.223], [7.65, 6.46, 12.203], [3.529, 5.08, 17.63], [3.407, 5.007, 6.914], [8.854, 4.558, 8.842], [9.012, 7.019, 11.495], [5.357, 8.448, 6.352], [8.063, 5.112, 13.02], [4.016, 9.436, 6.694], [1.191, 0.734, 12.083], [8.147, 7.855, 6.203], [7.968, 3.675, 6.583], [6.979, 1.038, 6.875], [7.304, 10.127, 7.696], [2.808, 0.65, 12.028], [5.134, 5.768, 10.349], [5.263, 9.42, 14.457], [4.506, 4.257, 7.83], [0.11, 7.644, 7.815], [5.345, 5.358, 8.743], [2.499, 6.182, 14.98], [3.329, 9.028, 8.142], [9.567, 7.525, 5.435], [6.842, 2.643, 7.211], [7.926, 3.368, 11.119], [4.755, 0.715, 16.476], [3.082, 9.572, 11.669], [10.403, 10.358, 12.522], [4.451, 4.44, 11.039], [4.584, 7.07, 16.172], [6.568, 6.095, 11.041], [1.13, 4.546, 12.019], [1.9, 4.061, 10.696], [0.174, 8.759, 12.531], [10.306, 3.592, 25.585], [7.756, 1.151, 17.731], [8.804, 8.444, 20.975], [10.305, 10.282, 24.06], [5.055, 9.164, 23.772], [6.804, 5.232, 21.892], [4.956, 6.291, 21.323], [5.054, 6.442, 23.573], [5.056, 3.912, 23.763], [6.803, 3.593, 25.582], [2.08, 3.036, 20.893], [8.555, 9.168, 23.767], [5.128, 1.04, 21.516], [6.805, 5.031, 24.053], [10.307, 6.398, 25.525], [10.303, 1.149, 25.536], [8.484, 0.526, 19.714], [1.554, 9.162, 23.768], [0.933, 8.015, 20.326], [10.258, 5.559, 21.743], [1.554, 7.69, 25.156], [3.264, 0.28, 22.006], [3.172, 3.733, 19.319], [8.556, 3.917, 23.771], [10.311, 10.489, 21.825], [1.875, 5.294, 19.908], [8.942, 4.998, 16.312], [7.064, 9.284, 20.072], [5.062, 1.191, 23.576], [8.555, 6.445, 23.57], [3.302, 8.838, 25.587], [6.927, 10.472, 21.858], [3.346, 5.219, 22.048], [7.362, 1.777, 15.848], [6.874, 3.844, 19.623], [1.555, 2.443, 25.161], [8.297, 6.541, 21.39], [5.054, 7.692, 25.159], [0.907, 6.134, 12.254], [8.705, 3.495, 20.494], [10.307, 5.029, 24.053], [3.305, 6.396, 25.529], [1.559, 6.44, 23.571], [10.303, 8.84, 25.584], [3.305, 10.277, 24.058], [10.28, 9.451, 19.945], [6.804, 6.399, 25.528], [6.805, 8.841, 25.585], [8.556, 1.197, 23.576], [1.53, 1.236, 21.516], [1.557, 3.91, 23.767], [5.023, 6.999, 19.106], [3.306, 3.59, 25.584], [3.306, 5.028, 24.054], [8.554, 7.695, 25.155], [5.056, 2.445, 25.158], [3.307, 1.148, 25.528], [8.549, 1.665, 21.481], [1.551, 1.19, 23.578], [6.499, 7.696, 21.164], [4.44, 7.246, 13.532], [6.805, 10.283, 24.06], [0.239, 4.035, 20.438], [10.066, 5.096, 18.573], [1.058, 3.774, 15.946], [8.555, 2.444, 25.162], [4.924, 4.553, 20.009], [8.342, 3.086, 18.122], [6.809, 1.15, 25.536], [7.889, 5.895, 19.465], [8.655, 8.635, 18.514], [1.89, 6.653, 21.412], [2.09, 0.671, 15.984], [9.958, 3.682, 17.32], [6.374, 10.154, 18.12], [3.539, 7.664, 21.34], [7.06, 7.524, 13.285], [10.388, 2.511, 21.813], [5.133, 10.128, 20.065], [4.142, 1.865, 19.954], [4.644, 0.673, 18.452], [6.236, 4.667, 17.727], [1.425, 1.12, 17.736], [5.086, 6.036, 17.647], [10.138, 1.685, 17.012], [1.104, 0.598, 19.637], [8.557, 6.376, 17.566], [6.121, 2.111, 18.493], [3.138, 10.244, 18.266], [8.584, 10.134, 16.239], [3.125, 2.169, 17.889], [0.94, 3.049, 18.585], [2.443, 4.358, 15.006], [9.691, 7.588, 16.524], [2.818, 8.764, 15.125], [6.598, 2.442, 21.195], [3.698, 10.494, 15.139], [8.325, 0.924, 14.568], [3.905, 3.556, 15.326], [6.926, 6.945, 17.074], [7.262, 0.076, 13.58], [0.272, 9.756, 17.777]]}, "structure_after_r2SCAN": {"cell_angstrom": [10.5, 10.5, 31.0], "elements": "O O O O O O Si Si O Si Si O Si Si O O O Si O O O O O Si O Si O O O O O O Si O O Si Si Si O Si O O O O Si O O O Si O O Si Si Si O Si O O O Si O Si O O O Si O O O Si O O O Hf O Hf O O Hf O O O O O Hf Hf O O O O O O Hf O Hf O O O O Hf O O O O O O Hf Hf Hf Hf O O Hf O O O Hf Hf O O O Hf O O O Hf Hf Hf O Hf O O O Hf Hf O O Hf O O O O O Hf O Nb O O O O O O W O Nb W O O Nb O O O O O W O O O Nb W O O O O", "tags": "010010110101110000001111100001100101110110010101000011100010001111111111211221122212122212112112111122211112121122222122212122222121121112112111111111111111111111111111111111", "positions_angstrom": [[6.141, 8.973, 7.709], [10.228, 3.878, 12.064], [9.391, 1.949, 9.468], [10.166, 5.298, 6.662], [0.861, 7.715, 10.254], [6.963, 2.756, 8.821], [8.327, 3.194, 9.579], [3.676, 7.447, 14.95], [1.742, 6.793, 5.89], [4.257, 8.74, 10.895], [8.683, 5.002, 7.269], [9.154, 0.311, 11.558], [8.678, 3.764, 12.491], [9.527, 9.183, 17.133], [5.403, 3.307, 6.863], [3.148, 7.397, 8.067], [1.824, 9.548, 8.392], [3.17, 6.574, 6.663], [3.683, 3.306, 8.841], [4.172, 9.455, 9.458], [5.584, 9.014, 11.774], [8.61, 2.627, 13.631], [10.078, 0.332, 14.05], [3.387, 3.393, 10.437], [4.204, 7.114, 10.616], [0.199, 6.823, 6.413], [8.494, 9.266, 6.985], [4.538, 7.1, 5.934], [6.724, 8.22, 5.413], [3.377, 1.896, 11.088], [3.418, 0.964, 13.537], [7.877, 6.436, 7.047], [0.592, 8.653, 8.979], [2.05, 4.017, 13.255], [10.077, 9.801, 9.462], [9.049, 0.415, 9.94], [0.102, 7.448, 11.657], [5.682, 8.444, 13.304], [7.638, 0.006, 9.223], [7.662, 6.522, 12.196], [3.573, 5.154, 17.647], [3.407, 5.007, 6.914], [8.854, 4.558, 8.842], [9.029, 7.074, 11.489], [5.357, 8.448, 6.352], [8.069, 5.167, 13.005], [4.016, 9.436, 6.694], [1.195, 0.762, 12.04], [8.147, 7.855, 6.203], [7.968, 3.675, 6.583], [6.979, 1.038, 6.875], [7.304, 10.127, 7.696], [2.815, 0.689, 12.05], [5.153, 5.792, 10.352], [5.286, 9.515, 14.442], [4.506, 4.257, 7.83], [0.11, 7.644, 7.815], [5.345, 5.358, 8.743], [2.56, 6.231, 14.953], [3.329, 9.028, 8.142], [9.567, 7.525, 5.435], [6.842, 2.643, 7.211], [7.91, 3.373, 11.124], [4.793, 0.821, 16.506], [3.11, 9.617, 11.681], [10.416, 10.395, 12.522], [4.485, 4.458, 11.038], [4.689, 7.068, 16.14], [6.588, 6.144, 11.027], [1.144, 4.599, 12.003], [1.939, 4.125, 10.688], [0.2, 8.798, 12.54], [10.345, 3.75, 25.629], [7.776, 1.266, 17.787], [8.829, 8.587, 21.001], [10.343, 10.441, 24.104], [5.094, 9.322, 23.817], [6.841, 5.38, 21.934], [4.988, 6.431, 21.359], [5.093, 6.6, 23.617], [5.094, 4.071, 23.807], [6.841, 3.751, 25.627], [2.095, 3.157, 20.902], [8.593, 9.326, 23.811], [5.165, 1.176, 21.56], [6.843, 5.189, 24.098], [10.346, 6.557, 25.569], [10.341, 1.307, 25.581], [8.533, 0.655, 19.74], [1.592, 9.321, 23.812], [0.948, 8.149, 20.389], [10.298, 5.689, 21.782], [1.592, 7.848, 25.201], [3.299, 0.436, 22.051], [3.211, 3.865, 19.357], [8.594, 4.076, 23.815], [10.348, 10.628, 21.852], [1.902, 5.424, 19.94], [8.974, 5.117, 16.345], [7.091, 9.412, 20.125], [5.101, 1.35, 23.62], [8.593, 6.603, 23.615], [3.34, 8.997, 25.631], [6.972, 10.611, 21.904], [3.388, 5.344, 22.078], [7.454, 1.92, 15.892], [6.924, 3.961, 19.671], [1.593, 2.602, 25.206], [8.336, 6.688, 21.44], [5.093, 7.85, 25.204], [0.93, 6.181, 12.262], [8.742, 3.617, 20.546], [10.345, 5.187, 24.098], [3.344, 6.554, 25.573], [1.598, 6.598, 23.615], [10.342, 8.998, 25.628], [3.343, 10.435, 24.103], [10.311, 9.583, 19.973], [6.842, 6.557, 25.572], [6.844, 8.999, 25.63], [8.594, 1.355, 23.62], [1.562, 1.37, 21.558], [1.595, 4.069, 23.811], [5.045, 7.112, 19.122], [3.344, 3.748, 25.628], [3.344, 5.187, 24.098], [8.592, 7.853, 25.2], [5.095, 2.603, 25.202], [3.346, 1.306, 25.572], [8.592, 1.79, 21.526], [1.589, 1.348, 23.623], [6.529, 7.836, 21.207], [4.455, 7.34, 13.528], [6.844, 10.441, 24.105], [0.263, 4.165, 20.468], [10.101, 5.219, 18.584], [1.093, 3.876, 15.981], [8.594, 2.603, 25.206], [4.963, 4.682, 20.025], [8.391, 3.194, 18.187], [6.848, 1.308, 25.58], [7.95, 6.025, 19.524], [8.715, 8.754, 18.538], [1.92, 6.78, 21.453], [2.122, 0.749, 16.04], [9.97, 3.795, 17.333], [6.399, 10.27, 18.16], [3.565, 7.79, 21.365], [7.079, 7.595, 13.273], [10.426, 2.644, 21.858], [5.169, 10.264, 20.122], [4.188, 1.996, 19.994], [4.668, 0.786, 18.496], [6.304, 4.762, 17.765], [1.436, 1.252, 17.768], [5.133, 6.109, 17.685], [10.173, 1.807, 16.998], [1.16, 0.724, 19.664], [8.614, 6.503, 17.621], [6.158, 2.237, 18.514], [3.204, 10.318, 18.306], [8.642, 10.248, 16.27], [3.148, 2.269, 17.928], [0.949, 3.154, 18.597], [2.463, 4.415, 14.992], [9.745, 7.702, 16.547], [2.889, 8.816, 15.244], [6.641, 2.567, 21.233], [3.725, 10.567, 15.197], [8.408, 1.04, 14.627], [3.921, 3.606, 15.29], [6.975, 7.055, 17.156], [7.313, 0.21, 13.659], [0.322, 9.881, 17.812]]}, "run_times": ["melt and quench of 2 cells with the learned potential PET-MAD, 64 runs (174 atoms): 2,181 to 5,642 s each on 4 vCPUs (AMD EPYC, Intel Xeon).", "r²SCAN relaxation, 128 runs (174 atoms): 111 to 949 s each on 16 vCPUs (AMD EPYC, Intel Xeon).", "HSE06 single point, 4 runs (174 atoms): 442 to 530 s each on 16 vCPUs (AMD EPYC)."]}